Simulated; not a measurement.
{"property": "formation energy and charge levels of a defect in a 2D semiconductor or insulator", "host": "monolayer WTe₂ (2H)", "formula": "WTe2", "defect": "an adatom of C", "symbol": "C_ad", "series": ["Adatoms on monolayer WTe₂, with what is put in changing", "Monolayers with C as an adatom, with the host changing"], "method": "Plane-wave PAW DFT in our DFT code, on a free-standing monolayer that repeats only in its plane, with no symmetry and no vibrations. r²SCAN+rVV10 made 108 rough relaxations in a cell of 36 sites at one k-point, from different sites, remade bonds, random moves and net spins, and from the lowest neutral shapes among 120 relaxations in a learned potential. The search had no starts from the learned potential PET-MAD. In 3,051 other cases its starts gave a neutral form over 0.1 eV (4% of a typical gap) below the other first starts' in 1.0%, and such a form of another defect in 2.4%. That test covered only neutral states. r²SCAN+rVV10 relaxed the lowest few at each charge in the main cell of 108 sites at Γ, and HSE06, which has no dispersion here, relaxed the lowest few of those, and each charge's shape at the next. r²SCAN+rVV10 also tried HSE06's lowest. rev-vdW-DF2 relaxed only r²SCAN+rVV10's lowest, or failing that HSE06's. Each of these three functionals has its own lattice, which is held. Forces were brought under 0.025 eV/Å. The charges from −2 to +2 were tried. The screened hybrid is a single point on HSE06's structure. It is r²SCAN with a share of exact exchange that follows the sheet's calculated screening, from 5% at short range to 100% at long range. Spin–orbit coupling is only in the values that name it, which are single points with any moment along the normal. Each listed charge's lowest state in the main cell was tested by our DFT code's search for lower electronic states. A charged cell is corrected to a lone defect by our own form of the dielectric-slab correction (after Komsa and others, Phys. Rev. X 4, 031044), with r²SCAN+rVV10's static polarisabilities and the far atoms' potentials. The large cell has 243 sites.", "lab_check_and_known_error": "This kind missed its lab check for levels, sites and ionisation energies, and passed it for the type of doping. The levels were measured by tunnelling in Mo and W dichalcogenides on substrates, while these sheets are free, and are themselves uncertain by 0.1 to 0.35 eV. With spin–orbit shifts added, HSE06's one-electron levels missed 21 measured depths by 0.30 eV on average (14% of the gap, against a mark of 10%), mostly by being shallower, and ordered 87% of clearly different pairs rightly. Its charge transition levels missed 12 by 0.29 eV (15%), the screened hybrid's by 0.27 (14%), and both ordered only 55% rightly. HSE06 had the measured type of doping in 24 of 26 cases, and the site, shape or spin in 10 of 14, some of them measured on thicker crystals, and two hosts' ionisation energies missed by 3% on average. Before doubtful measurements were set aside those were 25 of 29, 10 of 15 and, for three hosts, 6%. No formation energy was checked against a measurement. In r²SCAN+rVV10, and mostly in Mo and W dichalcogenides, a cell about twice as large moved formation energies and levels by 0.02 eV on average (under 1% of the mean energy or gap), though a shallow carrier's can move by 0.2. In that functional VASP repeated 49 formation energies to 0.02 eV on average (0.7% of their mean size), and 99 levels to under 0.01 eV (0.3% of the gap). In 59 cases from across this kind, a search with three times the starts found an HSE06 state that was over 0.1 eV lower (4% of a typical gap) at 10 of 195 charges, by up to 0.85 eV, though at none in a Mo or W dichalcogenide.", "definitions": "A defect counts as named while its guests stay near their sites and no other atom leaves its own by most of a bond. Other defects of the same atoms, such as swaps, weren't searched in full. Charge transition levels are thermodynamic, between the lowest shapes and spins found at each charge, and include the weakly screened energy of charging a sheet in vacuum. Of the band gaps, only the screened hybrid's and G₀W₀'s have that energy too, so a level just beyond another method's edge (a negative depth) can be inside a free sheet's gap. The screened hybrid's depths can be a few tenths of an eV too large, as its gap is mostly wider than G₀W₀'s and lacks spin–orbit coupling. A substrate or a dielectric would narrow the gap, and make donors and acceptors shallower. A carrier spreads over the cell if its mean weight on the outer half of the atoms is over 60% of that on all. A charge that is only such a carrier isn't counted, and a method that doesn't hold a charge has no value for its levels. A defect that is positive at mid-gap acts as a donor, and one that is negative as an acceptor, while a neutral one may still be a deep trap. There two charges are given where a level lies within 0.1 eV, and a neutral defect's spread carrier counts as given up. The screening length is 2π times the in-plane polarisability. One-electron levels are Kohn–Sham eigenvalues above that method's valence band, aligned by the far atoms with no charge correction. They're among the ten bands on either side of the last filled one, less those that spread over the cell. Without spin or spin–orbit coupling each holds two electrons. HSE06's solid reservoirs have r²SCAN+rVV10's cells, which are scaled to its own minimum unless they hold layers, chains or molecules. In a limit that is rich in one of the host's elements, the monolayer sets the other's, and no further compound is considered. A method in which the monolayer is unstable against its elements has no such limits. Heights count from the bent sheet, and nearest atoms are in Å from the defect's middle, with z along the normal. Moments are Hirshfeld's. A small v is a vacancy.", "notes": ["This semiconducting 2H form of WTe₂ is metastable. In r²SCAN+rVV10 the 1T′ monolayer is 0.12 eV lower for each formula unit.", "In HSE06 and r²SCAN+rVV10 neutral C_ad is metastable, since the same atoms are lower as another defect, which is described at the end. No barrier between them was calculated, and no other neutral value is of that form.", "In r²SCAN+rVV10 the level to the charge -1 lies well inside the conduction band, and isn't listed.", "At the charge -2, r²SCAN+rVV10 didn't hold a further electron at the defect."], "host_values": {"lattice_constants_Å": {"HSE06": [3.52], "r²SCAN+rVV10": [3.538], "rev-vdW-DF2": [3.541]}, "bonds_in_HSE06_Å": {"W–Te": [2.71]}, "band_gap_eV": {"HSE06": 1.53, "screened hybrid": 1.9, "r²SCAN+rVV10": 1.18, "rev-vdW-DF2": 1.1, "r²SCAN+rVV10 with spin–orbit coupling": 0.86, "G₀W₀ from r²SCAN, on HSE06's structure": 1.71}, "valence_band_from_the_vacuum_eV": {"HSE06": -5.0, "screened hybrid": -5.2, "r²SCAN+rVV10": -4.88, "rev-vdW-DF2": -4.9, "r²SCAN+rVV10 with spin–orbit coupling": -4.59}, "static_screening_length_in_r²SCAN+rVV10_Å": 61.4, "carriers_trapped_by_the_perfect_sheet": {"about": "In the same cells and methods, the sheet with no defect was searched for a pair of holes or of electrons that traps itself, from joined atoms and broken bonds, and in HSE06 for a single carrier, from a few distortions. A positive depth means that they are lower trapped than in the band, and a negative one that the state is metastable. No barrier to trapping was calculated, and none of this was checked against a measurement.", "states": [{"carriers": "an electron", "structure_in_HSE06": "No bond is made or broken. The largest moment is 0.49 μB, on W.", "transition": "(0/-1)", "below_the_conduction_band_eV": {"HSE06": -0.28, "screened hybrid": -0.08}}]}, "formation_energy_eV_per_formula_unit": {"HSE06": -0.39, "r²SCAN+rVV10": 0.01, "rev-vdW-DF2": 0.06}}, "formation_energy_when_neutral_eV": {"caution": "Some of these results are doubtful; see the notes after them.", "from graphite": {"HSE06": 5.32, "r²SCAN+rVV10": 5.23, "rev-vdW-DF2": 5.13, "r²SCAN+rVV10 in the large cell": 5.24}, "notes_on_the_results": {"caution": ["At the charge 0 the same atoms were 2.8 eV lower as another defect, in HSE06, which isn't counted."]}}, "energy_released_as_the_free_neutral_atom_joins_the_sheet_eV": {"HSE06": 2.37, "r²SCAN+rVV10": 2.48, "rev-vdW-DF2": 2.69, "r²SCAN+rVV10 in the large cell": 2.47}, "charge_with_the_Fermi_level_at_mid_gap": {"HSE06": "+1 or 0", "screened hybrid": "+1 or 0", "r²SCAN+rVV10": "+1 or 0", "rev-vdW-DF2": "+1 or 0"}, "charges_stable_within_the_gap": {"HSE06": [1, 0], "screened hybrid": [2, 1, 0]}, "charge_transition_levels": [{"transition": "(+2/+1)", "caution": "Some of these results are doubtful; see the notes after them.", "from_the_vacuum_eV": {"HSE06": -5.04, "screened hybrid": -5.03, "r²SCAN+rVV10": -5.05, "rev-vdW-DF2": -5.07, "r²SCAN+rVV10 with spin–orbit coupling": -5.01, "r²SCAN+rVV10 in the large cell": -5.06}, "above_the_valence_band_eV": {"HSE06": -0.05, "screened hybrid": 0.17, "r²SCAN+rVV10": -0.17, "rev-vdW-DF2": -0.17, "r²SCAN+rVV10 with spin–orbit coupling": -0.42, "r²SCAN+rVV10 in the large cell": -0.18}, "below_the_conduction_band_eV": {"HSE06": 1.57, "screened hybrid": 1.73, "r²SCAN+rVV10": 1.35, "rev-vdW-DF2": 1.27, "r²SCAN+rVV10 with spin–orbit coupling": 1.28, "r²SCAN+rVV10 in the large cell": 1.36}, "notes_on_the_results": {"caution": ["At the charge +2 the same atoms were 1.9 eV lower as another defect, in r²SCAN+rVV10's rough search, which isn't counted."]}}, {"transition": "(+1/0)", "caution": "Some of these results are doubtful; see the notes after them.", "from_the_vacuum_eV": {"HSE06": -4.3, "screened hybrid": -4.31, "r²SCAN+rVV10": -4.33, "rev-vdW-DF2": -4.32, "r²SCAN+rVV10 with spin–orbit coupling": -4.3, "r²SCAN+rVV10 in the large cell": -4.33}, "above_the_valence_band_eV": {"HSE06": 0.7, "screened hybrid": 0.89, "r²SCAN+rVV10": 0.55, "rev-vdW-DF2": 0.57, "r²SCAN+rVV10 with spin–orbit coupling": 0.29, "r²SCAN+rVV10 in the large cell": 0.55}, "below_the_conduction_band_eV": {"HSE06": 0.83, "screened hybrid": 1.01, "r²SCAN+rVV10": 0.63, "rev-vdW-DF2": 0.52, "r²SCAN+rVV10 with spin–orbit coupling": 0.56, "r²SCAN+rVV10 in the large cell": 0.63}, "notes_on_the_results": {"caution": ["At the charge 0 the same atoms were 2.8 eV lower as another defect, in HSE06, which isn't counted."]}}], "agreement_of_the_methods": "HSE06, r²SCAN+rVV10 and rev-vdW-DF2 agree on the sign of the formation energy from the elements, and span 0.19 eV, or 4% of the largest. HSE06, screened hybrid, r²SCAN+rVV10 and rev-vdW-DF2 agree on its charge at mid-gap, though a level lies close to there. From the vacuum, the 4 functionals' (+2/+1) levels span 0.04 eV, or 3% of HSE06's gap. From the vacuum, the 4 functionals' (+1/0) levels span 0.03 eV, or 2% of HSE06's gap.", "states": [{"charge": 2, "method": "HSE06", "net_spin_μB": 0, "structure": "One C lies 0.07 Å beyond the sheet's outer plane of atoms, in line with a site of W along the normal, with 1 W at 2.02 Å and 3 Te at 2.14 Å.", "Bader_charges_e": ["C -1.27"], "one_electron_levels_in_the_gap_eV": {"HSE06": ["1.12 (×2): empty, 62% on W, 33% on Te, 5% on C"], "r²SCAN+rVV10 with spin–orbit coupling": ["0.52 (×2): empty", "0.56 (×2): empty"]}, "charge_correction_eV": 2.65, "nearest_atoms": ["C 0.00 0.00 1.88", "W 0.00 0.00 -0.14", "Te 1.85 -1.07 1.94", "Te 0.00 2.14 1.94", "Te -1.85 -1.07 1.94", "W 1.70 -3.02 0.01", "W -1.76 2.98 0.01", "W 3.47 0.03 0.01", "W -3.47 0.04 0.01", "W 1.76 2.99 0.01", "W -1.70 -3.02 0.01", "Te 0.00 -4.09 1.83", "Te -3.54 2.04 1.83", "Te 3.54 2.04 1.82"]}, {"charge": 1, "method": "HSE06", "net_spin_μB": 1, "structure": "One C lies 0.00 Å beyond the sheet's outer plane of atoms, in line with a site of W along the normal, with 1 W at 2.04 Å and 3 Te at 2.10 and 2.15 (×2) Å.", "largest_moments_μB": ["W 0.66", "Te 0.06"], "Bader_charges_e": ["C -1.29"], "one_electron_levels_in_the_gap_eV": {"HSE06": ["0.42: up, filled, 63% on W, 33% on Te", "1.30: up, empty, 63% on W, 32% on Te, 5% on C", "1.42 (×2): down, empty, 64% on W, 32% on Te"], "r²SCAN+rVV10 with spin–orbit coupling": ["0.26: filled", "0.68: empty", "0.76: empty", "0.80: empty"]}, "charge_correction_eV": 0.66, "nearest_atoms": ["C 0.00 0.00 1.79", "W 0.01 -0.01 -0.25", "Te 1.81 -1.05 2.04", "Te -0.08 2.14 1.89", "Te -1.89 -1.01 1.88", "W 3.35 0.02 0.00", "W 1.65 -2.92 0.00", "W 1.69 3.06 -0.01", "W -1.81 -3.01 -0.01", "W -1.87 3.05 -0.01", "W -3.58 0.09 -0.01", "Te 3.45 2.06 1.79", "Te -0.07 -4.03 1.79", "Te -3.62 2.08 1.81"]}, {"charge": 0, "method": "HSE06", "net_spin_μB": 2, "structure": "One C lies 1.72 Å from the sheet's middle plane, in line with a site of W along the normal, with 1 W at 2.08 Å and 3 Te at 2.12 Å.", "largest_moments_μB": ["W 1.25", "Te 0.05", "C 0.05", "Te 0.05", "Te 0.05"], "Bader_charges_e": ["C -1.30"], "one_electron_levels_in_the_gap_eV": {"HSE06": ["0.63 (×2): up, filled, 63% on W, 33% on Te"], "r²SCAN+rVV10 with spin–orbit coupling": ["0.40: filled", "0.46: filled"]}, "nearest_atoms": ["C 0.00 0.00 1.68", "W 0.02 0.01 -0.40", "Te 1.82 -1.06 1.93", "Te 0.00 2.10 1.93", "Te -1.82 -1.05 1.93", "W 1.73 3.02 -0.03", "W 3.48 -0.01 -0.03", "W -1.74 3.02 -0.03", "W 1.75 -3.02 -0.03", "W -3.49 0.00 -0.03", "W -1.75 -3.02 -0.03", "Te 3.51 2.03 1.76", "Te -3.51 2.03 1.77", "Te 0.00 -4.06 1.77", "Te -1.83 -1.06 -1.94"]}], "lowest_neutral_shapes_of_the_search": [{"method": "r²SCAN+rVV10, roughly, in the small cell", "above_the_lowest_eV": 0.0, "net_spin_μB": 0, "structure": "One C lies 1.78 Å from the sheet's middle plane, in line with a site of W along the normal, with 1 W at 2.02 Å and 3 Te at 2.10, 2.16 and 2.18 Å. Of the host's atoms, these have drawn together: W–W from 3.54 to 2.90 Å, W–W from 3.54 to 2.98 Å and W–W from 3.54 to 3.05 Å."}, {"method": "r²SCAN+rVV10, roughly, in the small cell", "above_the_lowest_eV": 2.26, "net_spin_μB": 0, "structure": "One C lies 1.91 Å beyond the sheet's outer plane of atoms, leaning from its nearest atom, with 1 Te at 2.04 Å."}], "the_same_neutral_atoms_as_another_defect": {"lower_by_eV": {"HSE06": 2.76, "r²SCAN+rVV10": 2.75}, "method": "HSE06", "net_spin_μB": 0, "structure": "One C lies in the sheet's middle plane, in a hollow, with 3 W at 2.16 Å."}, "run_times": ["r²SCAN+rVV10 single point in our DFT code (36 atoms): 15 s on 4 vCPUs (AMD EPYC).", "r²SCAN+rVV10 rough relaxations of the search, up to eight in turn, in our DFT code, 21 runs (37 atoms): 68 to 1,451 s each on 4 vCPUs (AMD EPYC 9755).", "relaxations with a learned potential, and not DFT (37 atoms): 6 s on one shared H100.", "r²SCAN+rVV10 single point in our DFT code, 5 runs (108 to 109 atoms): 45 to 337 s each on 16 vCPUs (AMD EPYC, AMD EPYC 9755).", "r²SCAN+rVV10 relaxation in our DFT code, 12 runs (109 atoms): 143 to 1,403 s each on 16 vCPUs (AMD EPYC 9755).", "HSE06 single point in our DFT code (108 atoms): 13 s on one H100.", "HSE06 relaxation in our DFT code, 7 runs (109 atoms): 12 to 27 s each on one H100.", "r²SCAN+rVV10 search for a lower electronic state in our DFT code, 4 runs (109 atoms): 703 to 1,146 s each on 16 vCPUs (AMD EPYC 9755).", "HSE06 search for a lower electronic state in our DFT code, 4 runs (109 atoms): 45 to 66 s each on one H100.", "screened hybrid single point in our DFT code (108 atoms): 33 s on one H200.", "screened hybrid single point with a search for a lower electronic state in our DFT code, 3 runs (109 atoms): 72 to 138 s each on one H100.", "rev-vdW-DF2 single point in our DFT code (108 atoms): 26 s on 16 vCPUs (AMD EPYC).", "rev-vdW-DF2 relaxation with a search for a lower electronic state in our DFT code, 3 runs (109 atoms): 196 to 597 s each on 16 vCPUs (AMD EPYC 9755).", "r²SCAN+rVV10 spin–orbit single point in our DFT code (108 atoms): 17 s on one H200.", "r²SCAN+rVV10 spin–orbit single point with a search for a lower electronic state in our DFT code, 3 runs (109 atoms): 25 to 83 s each on one H100.", "r²SCAN+rVV10 single point in our DFT code (243 atoms): 15 s on one H200.", "r²SCAN+rVV10 relaxation in our DFT code, 3 runs (244 atoms): 23 to 47 s each on one H100."]}